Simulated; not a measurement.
{"step": "cyclo[CH(SiH2)CHCHCHCH]* → cyclo[CH(SiH)CHCHCHCH]* + H*", "face": "MnP-type RhSi(011)", "about": "Part of a network of reactions for the thermal atomic layer deposition of RhSi on itself. The slab was cut from the crystal at rev-vdW-DF2's lattice (a = 5.570, b = 3.107, c = 6.393 Å), and is 7.0 Å thick, with its lowest 50% of atoms held and Si outermost. In rev-vdW-DF2 it had the lowest surface energy of 38 endings of 9 low-index faces that aren't polar, each in its smallest cell, at chemical potentials midway between those of the film's equilibria with its two neighbouring solids. In rev-vdW-DF2's tests of this slab with Cl, CO and an adatom, a finer k-mesh than the energies' moved an energy of adsorption by up to 0.02 eV (1.2%), and more held layers by 0.05 eV (3.8%), where the percentages are of those energies' mean size. The film is taken to be this form of the crystal, though it may grow in another, or be amorphous.", "method": "Plane-wave PAW DFT in our DFT code. rev-vdW-DF2 made the structures and vibrations, from starts that learned potentials proposed, and r²SCAN+rVV10, optB88-vdW and RPBE are single points on those structures. optB88-vdW is close kin to rev-vdW-DF2, so their agreement shows little, and RPBE has no dispersion, so it binds large fragments too weakly. A star marks what is adsorbed. Each fragment is alone in its cell on a clean face, where a film that grows is crowded and rough. Energies are electronic, with no zero-point energy unless they say so. The slab is Rh48Si48, with its lowest 48 atoms held, in a cell of 1.58 nm² by 25 Å, with a dipole correction. Its k-mesh is 2×2 shifted for structures and 2×2 shifted for energies, which are extrapolated from a Gaussian smearing of 0.2 eV. Each energy had a search for lower electronic states. rev-vdW-DF2's also tested for a magnet, and the other methods have spin only where it found one. Wavenumbers are with the slab held still, so by the reduced mass the stretch of a bond to one of its atoms is too low, by up to about half where that atom is much the lighter. Reactants and products are each at their lowest found, and apart, from runs that aren't among those timed here. Atoms count as bonded within 1.22 times the sum of their covalent radii plus 0.1 Å, and hollows of different stacking aren't told apart.", "search": "The learned potential PET-MAD began 18 scans and 40 guesses with the bonds half made, and refined the lowest, which it also tried at 24 other places. Another learned potential climbed from 32 copies of the lowest tops. DFT tried 3 of the lowest paths, and a lower one may exist. Moves between sites and conformers are taken to be faster than the step. One calculator jumped between all these structures, which is the likely cause of any warning on its trajectory's energy.", "known_errors": ["Against 15 barriers of small molecules on Ru, Rh, Ir and NiAl, derived from measurements (three are those of functionals that match molecular beams, one of them RPBE), the mean absolute error was 0.41 eV (46% of the mean size) in rev-vdW-DF2, 0.50 (55%) in r²SCAN+rVV10, 0.35 (39%) in optB88-vdW and 0.16 (18%) in RPBE. On average rev-vdW-DF2 put the 7 from the gas 0.56 eV (77%) too low, the 5 splittings on the surface 0.29 eV (31%) too low and the 3 recombinations 0.28 eV (22%) too high. In rev-vdW-DF2, 29 differences between them of over 0.2 eV (0.87 on average) were 58% off, and 86% had the right sign. So rev-vdW-DF2 missed our pass mark (0.2 eV and 25%, with differences under 50% off and 85% right in sign). RPBE met it. Trends between faces are barely tested. No measured case had a halogen, a precursor or a large ligand, or was on Mo or a silicide.", "A random 162 steps were searched again on PET-MAD alone, about three times as hard and from another seed. In rev-vdW-DF2 its top was over 0.1 eV lower (about 14% of a typical barrier) in 24, and that much higher in 11. Only 10 of the lower ones were converged saddles that lead to the products, and those were at most 0.5 eV lower.", "As a test of the program alone, VASP made r²SCAN+rVV10 single points on the same structures for 1099 steps of smaller fragments without spin. Its barriers differed from our DFT code's by a mean 0.004 eV (0.6% of their mean size), and by at most 0.03."], "outcome": "The top is a saddle that was converged on DFT's forces, with a negative curvature along its mode. DFT relaxations from its two sides gave the structures before and after it. Those could stop at 0.05 eV/Å, so either may be a shelf and no true minimum.", "top_above_the_reactants_eV": {"rev-vdW-DF2": 0.5, "r²SCAN+rVV10": 0.59, "optB88-vdW": 0.54, "RPBE": 0.47, "range": "0.12 eV, 23% of their mean size (0.09 eV without RPBE)"}, "reaction_energy_eV": {"rev-vdW-DF2": 0.13, "r²SCAN+rVV10": 0.16, "optB88-vdW": 0.11, "RPBE": 0.05, "range": "0.11 eV, 98% of their mean size (0.05 eV without RPBE)", "signs": "agree"}, "rates": {"about": "By transition-state theory, at kT/h over the highest in free energy of the top and the two sides, with no tunnelling, diffusion or count of equivalent paths. Where two fragments meet, a constant is per site, and is to be multiplied by both coverages. The adsorbate's atoms vibrate harmonically on a rigid slab, with imaginary modes and those under 50 cm⁻¹ raised to that, which understates the entropy of what is loosely bound.", "°C": [200, 300, 400], "forward": {"rev-vdW-DF2_zero_point_change_to_the_top_eV": -0.08, "rev-vdW-DF2_prefactor_over_the_top_at_300_°C_per_s": "1.4e+13", "log10_rate_constant_per_s": {"rev-vdW-DF2": [8.6, 9.4, 10.1], "r²SCAN+rVV10": [7.6, 8.7, 9.4], "optB88-vdW": [8.2, 9.1, 9.8], "RPBE": [8.9, 9.7, 10.3], "range": [1.3, 1.0, 0.9], "range_without_RPBE": [1.0, 0.7, 0.7]}}, "backward": {"rev-vdW-DF2_zero_point_change_to_the_top_eV": -0.07, "rev-vdW-DF2_prefactor_over_the_top_at_300_°C_per_s": "8.9e+12", "log10_rate_constant_per_s": {"rev-vdW-DF2": [9.7, 10.3, 10.7], "r²SCAN+rVV10": [9.0, 9.7, 10.3], "optB88-vdW": [9.1, 9.8, 10.3], "RPBE": [9.1, 9.8, 10.3], "range": [0.7, 0.6, 0.4], "range_without_RPBE": [0.7, 0.6, 0.4]}}}, "in_rev-vdW-DF2": {"apart": {"cyclo[CH(SiH2)CHCHCHCH]*": "Si to 2 Rh; C to 1 Si (×2); C to 1 Rh", "H*": "H to 1 Si", "cyclo[CH(SiH)CHCHCHCH]*": "Si to 2 Rh; C to 1 Si (×2); C to 1 Rh"}, "along_the_path": {"before": {"eV_against_the_top_on_the_structures_mesh": -0.5, "parting_Si1–H2_Å": 1.58, "bonded": "Si to 2 Rh; C to 1 Si (×2); C to 1 Rh"}, "top": {"eV_against_the_top_on_the_structures_mesh": 0.0, "parting_Si1–H2_Å": 2.76, "bonded": "Si to 2 Rh; H to 1 Rh; C to 1 Si (×2); C to 1 Rh"}, "after": {"eV_against_the_top_on_the_structures_mesh": -0.03, "parting_Si1–H2_Å": 3.03, "bonded": "Si to 2 Rh; H to 2 Rh; C to 1 Si (×2); C to 1 Rh"}}, "at_the_top": {"bonds_to_the_slab_Å": {"Si1–Rh(s)": [2.34, 2.47], "H2–Rh(s)": [1.68], "C6–Si(s)": [1.93], "C10–Rh(s)": [2.52], "C12–Si(s)": [1.95]}, "own_bonds_Å": {"Si1–H3": 1.52, "Si1–C4": 1.93, "C4–C6": 1.55, "C6–C8": 1.51, "C8–C10": 1.37, "C4–C12": 1.58, "C10–C12": 1.51}, "bader_charge_e": -0.8, "bader_charges_e": {"Si1": 1.71, "C4": -0.59, "C6": -0.58, "C8": -0.09, "C10": -0.09, "C12": -0.58}, "work_function_eV": {"clean": 4.84, "with_it": 4.44}, "d_band_centre_of_the_bonded_atoms_when_clean_eV": -2.07, "largest_move_of_a_slab_atom_Å": 0.33, "wavenumbers_cm-1": "353i 111 148 173 208 279 324 334 372 376 454 501 615 659 719 738 749 780 839 882 887 937 972 987 1005 1068 1079 1140 1211 1221 1293 1462 1554 2003 2933 2982 3000 3086 3106", "structure_Å": "Si1 0.00 0.00 1.19; H2 -2.50 -1.12 0.82; H3 0.46 1.36 1.67; C4 0.92 -1.24 2.35; H5 0.73 -1.01 3.42; C6 0.62 -2.73 2.07; H7 -0.09 -3.20 2.77; C8 1.97 -3.39 1.99; H9 2.13 -4.47 2.02; C10 2.98 -2.46 1.92; H11 4.05 -2.69 1.95; C12 2.46 -1.05 2.05; H13 2.97 -0.44 2.80; Rh(s) 0.56 -0.85 -0.92; Rh(s) -2.03 0.12 -0.22; Si(s) 0.26 -3.07 0.20; Rh(s) 2.56 -2.86 -0.54; Si(s) 2.77 -0.47 0.21"}}, "run_times": ["a search for a fragment's poses with the learned potential PET-MAD (109 atoms): 684 s on 16 vCPUs (AMD EPYC).", "a search for a step's saddles with the learned potential PET-MAD (109 atoms): 1,275 s on 16 vCPUs (AMD EPYC).", "rev-vdW-DF2 search for a saddle and its ends in our DFT code, with the learned potential PET-MAD choosing the steps, 2 runs (109 atoms): 419 to 1,561 s each on 16 vCPUs (AMD EPYC, Intel Xeon).", "rev-vdW-DF2 relaxation of a slab in our DFT code (96 atoms): 34 s on 16 vCPUs (AMD EPYC).", "rev-vdW-DF2 single point on a slab in our DFT code, with a search for lower electronic states, 3 runs (96 to 109 atoms): 30 to 833 s each on 16 vCPUs (AMD EPYC, Intel Xeon).", "r²SCAN+rVV10 single point on a slab in our DFT code, with a search for lower electronic states, 2 runs (96 to 109 atoms): 138 to 499 s each on 16 vCPUs (AMD EPYC, Intel Xeon).", "optB88-vdW single point on a slab in our DFT code, with a search for lower electronic states, 2 runs (96 to 109 atoms): 26 to 40 s each on 16 vCPUs (AMD EPYC).", "RPBE single point on a slab in our DFT code, with a search for lower electronic states, 2 runs (96 to 109 atoms): 19 to 151 s each on 16 vCPUs (AMD EPYC, Intel Xeon).", "searches for saddles and their ends with a learned potential, and not DFT (109 atoms): 27 s on one shared H100.", "rev-vdW-DF2 force constants of an adsorbate by finite differences in our DFT code, 3 runs (109 atoms): 553 to 700 s each on 16 vCPUs (AMD EPYC)."]}